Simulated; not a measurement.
{"formula": "GdGa0.375Sc0.625O3", "space_group": "Pnma", "property": "random alloy", "of": {"alloy": "GdGa1-xScxO3", "x": 0.625}, "method": {"name": "r²SCAN on a special quasirandom cell of 80 atoms, at 0 K and without the entropy of mixing; the gap is HSE06's without spin–orbit coupling, from that cell's highest filled level to its lowest empty one", "program": "The DFT code, and icet 4.0 for the arrangement", "known_error": "In our tests on 19 crystals other than halides to which it gave over 6 eV, HSE06 missed the measured gap, mostly an edge of absorption, by 0.65 eV on average, and was usually too narrow."}, "notes": ["The gap is that of one small arrangement, whose outermost levels may lie on a few atoms, so it can differ in a larger cell.", "r²SCAN can choose the wrong magnetic order for an end member, or give one to a crystal that really has none.", "The distances are means over each shared site's 6 nearest atoms."], "structure": {"cell": {"a": 5.68, "b": 7.818, "c": 5.417}, "sites": [["Gd", "4c", 0.0616, 0.25, 0.4827], [{"Ga": 0.375, "Sc": 0.625}, "4a", 0, 0, 0], ["O", "4c", 0.4579, 0.25, 0.6128], ["O", "8d", 0.1971, 0.5587, 0.6954]], "relaxed_in": "r²SCAN", "starting_structure": "one between the relaxed GdGaO3 and GdScO3, both begun in the structure of GdGaO3, which is a calculated one from the Materials Project"}, "values": {"band_gap_eV": 6.29, "mixing_energy_meV_per_atom": 6.8, "interaction_parameter_eV_per_shared_site": 0.145, "formation_energy_eV_per_atom": -3.47, "net_spin_moment_μB_per_atom": 0.0, "mean_sizes_of_spin_moments_in_atomic_spheres_μB": {"Gd": 6.85}, "density_g_per_cm3": 7.16, "volume_Å3_per_atom": 12.03, "volume_above_vegards_law_percent": 0.1, "mean_nearest_neighbour_distances_Å": {"Ga–O": 2.01, "Sc–O": 2.09}}, "ground_state": {"method": "r²SCAN", "program": "dft", "energy_above_hull_meV_per_atom": 16}, "notes_on_the_results": {"notes": ["Among measured and predicted phases the hull is of GdScO3 (Pnma), Gd3Ga5O12 (Ia-3d) and Gd3GaO6 (Cmc2_1), and lies 9 meV per atom below the end members in this structure, from which the mixing energy is taken.", "The cell's spins were started in the antiferromagnetic order that was found for GdScO3. No other start was tried, so a lower state may exist, and a real alloy's spins may be disordered. The mixing energy is taken from each end member's own lowest state, which for GdGaO3 is antiferromagnetic.", "The structure is the supercell's average, in GdGaO3's symmetry, and the atoms lie up to 0.10 Å from its sites. A learned potential took the relaxation's first steps, and DFT finished it.", "The formation energy is relative to ferromagnetic hcp Gd, α-Ga, hcp Sc (ferromagnetic in r²SCAN, unlike the real metal; the moments lower that metal by about 40 meV per Sc atom) and O₂ molecules."]}, "run_times": {"this_property": ["r²SCAN single point, 15 runs (spin-polarised): from 9 s (20 atoms, 36 k-points, light settings) to 2.1 min (20 atoms, 200 k-points) on 4 vCPUs, summing to 7.1 min.", "r²SCAN single point, 7 runs (40 atoms, spin-polarised, light settings): from 11 s (3×3×3 k-mesh) to 15 s (24 k-points) on 16 vCPUs (AMD EPYC), summing to 88 s.", "r²SCAN single point (40 atoms, 18 k-points, spin-polarised, light settings): 3 s on one H100 GPU.", "r²SCAN relaxation (20 atoms, 36 k-points, spin-polarised, 5 steps): 40 s on 4 vCPUs (Intel Xeon Platinum 8488C).", "r²SCAN single point with band energies (20 atoms, 200 k-points, bands at 73 k-points, spin-polarised): 4 s on one H100 GPU.", "r²SCAN single point with band energies (20 atoms, 200 k-points, bands at 15 k-points, spin-polarised): 54 s on 4 vCPUs (AMD EPYC 9R45).", "The learned potential PET-OMat, first guess at the structure, which DFT may not use (20 atoms): 7 s on 4 vCPUs (Intel Xeon).", "r²SCAN single point, 12 runs (20 atoms, spin-polarised): from 12 s to 27 s (both of those: 36 k-points, light settings) on 4 vCPUs, summing to 4.1 min.", "r²SCAN single point, 13 runs (spin-polarised): from 13 s (40 atoms, 3×3×3 k-mesh, light settings) to 5.0 min (80 atoms, 48 k-points) on 16 vCPUs (Intel Xeon), summing to 9.0 min.", "r²SCAN relaxation, 3 runs (spin-polarised): from 9 s (20 atoms, 36 k-points, 6 steps) to 2.1 min (80 atoms, 12 k-points, 5 steps) on 16 vCPUs (Intel Xeon), summing to 2.6 min.", "r²SCAN single point with band energies, 4 runs (spin-polarised): from 23 s (20 atoms, 150 k-points, bands at 4 k-points) to 6.5 min (80 atoms, 48 k-points, bands at 37 k-points) on 16 vCPUs, summing to 11 min.", "The learned potential PET-OMat, relaxations of the shaken end members, with the choice of their supercell (80 atoms): 39 s on 4 vCPUs (AMD EPYC).", "icet and the learned potential PET-OMat, search for a special quasirandom structure, and its relaxation to start DFT from (80 atoms): 41 s on 4 vCPUs (AMD EPYC).", "HSE06 single point with band energies (80 atoms, 8 k-points, bands at 1 k-point, spin-polarised): 3.3 min on 32 vCPUs (Intel Xeon).", "Together these used 9.1 vCPU-hours and 7 s of an H100.", "Its runs, timed or not, include those on its pure end members."]}}